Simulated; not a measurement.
{"formula": "AuZnAl", "space_group": "F-43m", "property": "plasma frequency and Fermi velocity", "method": {"name": "r²SCAN", "program": "The DFT code and BoltzTraP2 26.3.1", "known_error": "In our tests on 28 metals, its plasma frequencies missed the measured ones by 13% in the median and were mostly too high, most of all in the magnets Fe and FeSn, at 1.7 and 2.6 times the measured."}, "notes": ["BoltzTraP2 interpolated the bands from 145 irreducible k-points. The sums over the Fermi surface are at 300 K, without spin–orbit coupling. The plasma frequency is Drude's, unscreened. All electrons are taken to have one mean free path λ, which isn't calculated. Correlations that make electrons heavier are left out."], "values": {"plasma_frequency_eV": 8.81, "rms_fermi_velocity_1e5_m_per_s": 12.8, "resistivity_times_mean_free_path_1e-16_ohm_m2": 8.31}, "structure": {"cell": {"a": 6.011}, "sites": [["Au", "4a", 0, 0, 0], ["Zn", "4c", 0.25, 0.25, 0.25], ["Al", "4d", 0.75, 0.75, 0.75]], "relaxed_in": "r²SCAN", "starting_structure": "a calculated one from the Open Quantum Materials Database"}, "ground_state": {"method": "r²SCAN", "program": "dft", "energy_above_hull_meV_per_atom": 36, "magnetic_order": "none"}, "notes_on_the_results": {"notes": ["On their own k-mesh, these sums have 0.33 states per eV and atom at the Fermi level."]}, "run_times": {"this_property": ["r²SCAN single point with band energies, 3 runs (3 atoms, 9×9×9 k-mesh): from 5 s (bands at 56 k-points) to 14 s (bands at 145 k-points) on 4 vCPUs, summing to 31 s.", "BoltzTraP2, band interpolation and Boltzmann transport, 2 runs (3 atoms, 3 bands): 6 s (145 irreducible k-points) and 7 s (56 irreducible k-points) on 4 vCPUs (AMD EPYC).", "Together these used 2.9 vCPU-minutes."]}}